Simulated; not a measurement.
{"formula": "Ti2Pt8Ge", "space_group": "Immm", "property": "orbital make-up of the electronic states", "method": {"name": "r²SCAN, with Löwdin's projections of the states", "program": "our DFT code", "known_error": "In our tests on 61 crystals, our DFT code and VASP agreed within 0.05 eV on a centre and 1 point on a share nine times in ten, but another choice of orbitals often changes a share by 10 to 60% of itself, and typically moves a centre by 0.1 eV, or by 0.3 for an early metal's d and 0.7 for a metal's p."}, "notes": ["Our DFT code projects the states on free atoms' orbitals, made orthogonal by Löwdin's method, and our own script averages over energy, so counts and shares are approximate.", "A shell's centre is the mean energy of the middle 80% of its filled states, over all its element's atoms, and its marks are the means around their 10% and 90% points. Its count includes its share of the bonds, so a formally empty shell has one too.", "Energies are from the Fermi level, and states are counted down to −12 eV, or −17 for Ti 3d, Ge 4s and Ge 4p. A shell may have gaps between its marks, so its centre is a mean and needn't be a level. Weight in a distant band can pull a mark far out, and the centre too.", "Densities of states are of both spins, and are converged to about 5%, except beside narrow peaks and in dips. Those at the Fermi level are averaged over about 0.1 eV, so beside a steep edge they take in its tail.", "The rest of the states lies in shells that aren't named, such as most elements' outer s, or in no orbital, as between the atoms. Most metals' empty p shells aren't projected on, so their neighbours' counts and shares take in part of that weight.", "These states are calculated without spin–orbit coupling, which would split Pt 5d."], "structure": {"cell": {"a": 4.456, "b": 5.679, "c": 13.506}, "sites": [["Ti", "4i", 0, 0, 0.1885], ["Pt", "4g", 0, 0.2409, 0], ["Pt", "4j", 0.5, 0, 0.3145], ["Pt", "8l", 0, 0.262, 0.3617], ["Ge", "2c", 0.5, 0.5, 0]], "relaxed_in": "r²SCAN", "starting_structure": "a calculated one from the Alexandria database"}, "values": {"filled_shells": {"Ti 3d": {"electrons_per_atom": 2.7, "centre_eV": -2.83, "lower_mark_eV": -5.9, "upper_mark_eV": -0.5}, "Pt 5d": {"electrons_per_atom": 9.0, "centre_eV": -3.65, "lower_mark_eV": -6.0, "upper_mark_eV": -1.3}, "Ge 4s": {"electrons_per_atom": 1.4, "centre_eV": -10.32, "lower_mark_eV": -11.6, "upper_mark_eV": -3.4}, "Ge 4p": {"electrons_per_atom": 2.9, "centre_eV": -5.17, "lower_mark_eV": -7.7, "upper_mark_eV": -1.2}}, "states_at_the_fermi_level_per_eV_per_atom": 0.23, "mean_states_per_eV_per_atom_in_ranges_from_the_fermi_level": {"−1.5 to 0 eV": 0.72, "−0.3 to 0 eV": 0.32, "0 to 0.3 eV": 0.38, "0 to 1.5 eV": 0.66}, "shares_at_the_fermi_level_percent": {"Pt 5d": 53, "Ti 3d": 20, "Ge 4p": 4, "Ge 4s": 1, "the rest": 22}, "states_at_the_fermi_level_per_eV_per_atom_of_its_element": {"Ti 3d": 0.25, "Pt 5d": 0.17, "Ge 4s": 0.026, "Ge 4p": 0.095}}, "ground_state": {"method": "r²SCAN", "program": "our DFT code", "energy_above_hull_meV_per_atom": 85, "magnetic_order": "none"}, "notes_on_the_results": {"notes": ["Within 1.5 eV of the Fermi level the density of states, per eV and atom and averaged over about 0.1 eV, is highest (1.23) at +1.30 eV. Within 1.5 eV of the Fermi level it is lowest (0.21) at −0.05 eV."]}, "run_times": {"this_property": ["Our DFT code, r²SCAN single point with density of states (11 atoms, 9×9×9 k-mesh, 16×16×16 k-mesh for the density of states): 1.8 min on 16 vCPUs (Intel Xeon)."]}}